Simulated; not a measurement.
{"property": "formation energy and charge levels of a defect in a 2D semiconductor or insulator", "host": "monolayer PdS₂ (pentagonal)", "formula": "PdS2", "defect": "N on a site of S", "symbol": "N_S", "series": ["Atoms on a site of S, in monolayer PdS₂, with what is put in changing", "Monolayers with N on the site of an anion, with the host changing"], "method": "Plane-wave PAW DFT in our DFT code, on a free-standing monolayer that repeats only in its plane, with no symmetry and no vibrations. r²SCAN+rVV10 made 70 rough relaxations in a cell of 48 sites at one k-point, from different sites, remade bonds, random moves and net spins, and from the lowest neutral shapes among 120 relaxations in the learned potential PET-MAD and in another. r²SCAN+rVV10 relaxed the lowest few at each charge in the main cell of 72 sites at Γ, and HSE06, which has no dispersion here, relaxed the lowest few of those, and each charge's shape at the next. r²SCAN+rVV10 also tried HSE06's lowest. rev-vdW-DF2 relaxed only r²SCAN+rVV10's lowest, or failing that HSE06's. Each of these three functionals has its own lattice, which is held. Forces were brought under 0.025 eV/Å. The charges from −2 to +2 were tried. The screened hybrid is a single point on HSE06's structure. It is r²SCAN with a share of exact exchange that follows the sheet's calculated screening, from 7% at short range to 100% at long range. Spin–orbit coupling is only in the values that name it, which are single points with any moment along the normal. Each listed charge's lowest state in the main cell was tested by our DFT code's search for lower electronic states. A charged cell is corrected to a lone defect by our own form of the dielectric-slab correction (after Komsa and others, Phys. Rev. X 4, 031044), with r²SCAN+rVV10's static polarisabilities and the far atoms' potentials.", "lab_check_and_known_error": "This kind missed its lab check for levels, sites and ionisation energies, and passed it for the type of doping. The levels were measured by tunnelling in Mo and W dichalcogenides on substrates, while these sheets are free, and are themselves uncertain by 0.1 to 0.35 eV. With spin–orbit shifts added, HSE06's one-electron levels missed 21 measured depths by 0.30 eV on average (14% of the gap, against a mark of 10%), mostly by being shallower, and ordered 87% of clearly different pairs rightly. Its charge transition levels missed 12 by 0.29 eV (15%), the screened hybrid's by 0.27 (14%), and both ordered only 55% rightly. HSE06 had the measured type of doping in 24 of 26 cases, and the site, shape or spin in 10 of 14, some of them measured on thicker crystals, and two hosts' ionisation energies missed by 3% on average. Before doubtful measurements were set aside those were 25 of 29, 10 of 15 and, for three hosts, 6%. No formation energy was checked against a measurement. In r²SCAN+rVV10, and mostly in Mo and W dichalcogenides, a cell about twice as large moved formation energies and levels by 0.02 eV on average (under 1% of the mean energy or gap), though a shallow carrier's can move by 0.2. In that functional VASP repeated 49 formation energies to 0.02 eV on average (0.7% of their mean size), and 99 levels to under 0.01 eV (0.3% of the gap). In 59 cases from across this kind, a search with three times the starts found an HSE06 state that was over 0.1 eV lower (4% of a typical gap) at 10 of 195 charges, by up to 0.85 eV, though at none in a Mo or W dichalcogenide.", "definitions": "A defect counts as named while its guests stay near their sites and no other atom leaves its own by most of a bond. Other defects of the same atoms, such as swaps, weren't searched in full. Charge transition levels are thermodynamic, between the lowest shapes and spins found at each charge, and include the weakly screened energy of charging a sheet in vacuum. Of the band gaps, only the screened hybrid's and G₀W₀'s have that energy too, so a level just beyond another method's edge (a negative depth) can be inside a free sheet's gap. The screened hybrid's depths can be a few tenths of an eV too large, as its gap is mostly wider than G₀W₀'s and lacks spin–orbit coupling. A substrate or a dielectric would narrow the gap, and make donors and acceptors shallower. A carrier spreads over the cell if its mean weight on the outer half of the atoms is over 60% of that on all. A charge that is only such a carrier isn't counted, and a method that doesn't hold a charge has no value for its levels. A defect that is positive at mid-gap acts as a donor, and one that is negative as an acceptor, while a neutral one may still be a deep trap. There two charges are given where a level lies within 0.1 eV, and a neutral defect's spread carrier counts as given up. The screening length is 2π times the in-plane polarisability. One-electron levels are Kohn–Sham eigenvalues above that method's valence band, aligned by the far atoms with no charge correction. They're among the ten bands on either side of the last filled one, less those that spread over the cell. Without spin or spin–orbit coupling each holds two electrons. HSE06's solid reservoirs have r²SCAN+rVV10's cells, which are scaled to its own minimum unless they hold layers, chains or molecules. In a limit that is rich in one of the host's elements, the monolayer sets the other's, and no further compound is considered. A method in which the monolayer is unstable against its elements has no such limits. Heights count from the bent sheet, and nearest atoms are in Å from the defect's middle, with z along the normal. Moments are Hirshfeld's. A small v is a vacancy.", "notes": ["HSE06 suits metals poorly, so its formation energies that rest on metallic Pd are less sure, though the levels don't rest on that. In HSE06, r²SCAN+rVV10 and rev-vdW-DF2 that metal has a cohesion of about 3.0, 4.4 and 4.0 eV an atom.", "At the charge +2, r²SCAN+rVV10 didn't hold a further hole at the defect.", "At the charge -2, r²SCAN+rVV10 didn't hold a further electron at the defect.", "In HSE06 the charge +1 is stable over less than 0.15 eV, which is within the method's error."], "host_values": {"lattice_constants_Å": {"HSE06": [5.427, 5.524], "r²SCAN+rVV10": [5.407, 5.526], "rev-vdW-DF2": [5.435, 5.551]}, "bonds_in_HSE06_Å": {"S–S": [2.08], "Pd–S": [2.31, 2.32]}, "band_gap_eV": {"HSE06": 2.19, "screened hybrid": 2.76, "r²SCAN+rVV10": 1.44, "rev-vdW-DF2": 1.3, "r²SCAN+rVV10 with spin–orbit coupling": 1.41, "G₀W₀ from r²SCAN, on HSE06's structure": 2.49}, "valence_band_from_the_vacuum_eV": {"HSE06": -6.2, "screened hybrid": -6.53, "r²SCAN+rVV10": -5.75, "rev-vdW-DF2": -5.78, "r²SCAN+rVV10 with spin–orbit coupling": -5.75}, "static_screening_length_in_r²SCAN+rVV10_Å": 24.8, "formation_energy_eV_per_formula_unit": {"HSE06": -1.29, "r²SCAN+rVV10": -0.65, "rev-vdW-DF2": -0.58}}, "formation_energy_when_neutral_eV": {"from N₂ gas and α-S": {"HSE06": 2.38, "r²SCAN+rVV10": 2.02, "rev-vdW-DF2": 2.01}, "on the two limits": "They are lower bounds, since a guest's own compounds with the host's elements may form first, which can raise them by several eV.", "S-rich, with N from N₂ gas": {"HSE06": 2.38, "r²SCAN+rVV10": 2.02, "rev-vdW-DF2": 2.01}, "Pd-rich, with N from N₂ gas": {"HSE06": 1.73, "r²SCAN+rVV10": 1.7, "rev-vdW-DF2": 1.72}}, "charge_with_the_Fermi_level_at_mid_gap": {"HSE06": "0", "screened hybrid": "0", "r²SCAN+rVV10": "0", "rev-vdW-DF2": "0"}, "charges_stable_within_the_gap": {"HSE06": [1, 0], "screened hybrid": [1, 0, -1]}, "charge_transition_levels": [{"transition": "(+1/0)", "from_the_vacuum_eV": {"HSE06": -6.12, "screened hybrid": -6.07, "r²SCAN+rVV10": -5.9, "rev-vdW-DF2": -5.87, "r²SCAN+rVV10 with spin–orbit coupling": -5.9}, "above_the_valence_band_eV": {"HSE06": 0.08, "screened hybrid": 0.46, "r²SCAN+rVV10": -0.15, "rev-vdW-DF2": -0.09, "r²SCAN+rVV10 with spin–orbit coupling": -0.15}, "below_the_conduction_band_eV": {"HSE06": 2.1, "screened hybrid": 2.3, "r²SCAN+rVV10": 1.58, "rev-vdW-DF2": 1.39, "r²SCAN+rVV10 with spin–orbit coupling": 1.56}}, {"transition": "(0/-1)", "from_the_vacuum_eV": {"HSE06": -4.0, "screened hybrid": -4.09, "r²SCAN+rVV10": -4.14, "rev-vdW-DF2": -4.37, "r²SCAN+rVV10 with spin–orbit coupling": -4.14}, "above_the_valence_band_eV": {"HSE06": 2.21, "screened hybrid": 2.44, "r²SCAN+rVV10": 1.61, "rev-vdW-DF2": 1.41, "r²SCAN+rVV10 with spin–orbit coupling": 1.61}, "below_the_conduction_band_eV": {"HSE06": -0.02, "screened hybrid": 0.32, "r²SCAN+rVV10": -0.18, "rev-vdW-DF2": -0.11, "r²SCAN+rVV10 with spin–orbit coupling": -0.19}}], "agreement_of_the_methods": "HSE06, r²SCAN+rVV10 and rev-vdW-DF2 agree on the sign of the formation energy from the elements, and span 0.37 eV, or 16% of the largest. HSE06, screened hybrid, r²SCAN+rVV10 and rev-vdW-DF2 agree on its charge at mid-gap. From the vacuum, the 4 functionals' (+1/0) levels span 0.25 eV, or 11% of HSE06's gap. From the vacuum, the 4 functionals' (0/-1) levels span 0.37 eV, or 17% of HSE06's gap.", "states": [{"charge": 1, "method": "HSE06", "net_spin_μB": 0, "structure": "One N lies 0.70 Å inwards from a site of S, with 1 S at 1.55 Å and 2 Pd at 2.12 Å. The sheet bends by 0.1 Å across the cell.", "Bader_charges_e": ["N -1.18"], "one_electron_levels_in_the_gap_eV": {"HSE06": ["0.89: empty, 42% on S, 34% on N, 24% on Pd", "1.81: empty, 54% on S, 45% on Pd", "2.06: empty, 50% on S, 48% on Pd", "2.16: empty, 49% on Pd, 49% on S"], "r²SCAN+rVV10 with spin–orbit coupling": ["0.36 (×2): empty", "1.12 (×2): empty", "1.33 (×2): empty"]}, "charge_correction_eV": 0.72, "nearest_atoms": ["N 0.00 0.00 -0.02", "S -1.08 1.11 -0.06", "Pd 2.02 0.60 -0.13", "Pd -0.58 -2.04 -0.11", "S 1.55 -2.69 0.53", "S 2.67 -1.54 -0.78", "S 1.61 2.73 0.69", "S -2.79 -1.56 -0.69", "Pd -3.27 0.56 0.06", "Pd -0.54 3.31 0.12"]}, {"charge": 0, "method": "HSE06", "net_spin_μB": 1, "structure": "One N lies 0.69 Å inwards and 0.06 Å sideways from a site of S, with 1 S at 1.63 Å and 2 Pd at 2.09 Å.", "largest_moments_μB": ["N 0.52", "S 0.25"], "Bader_charges_e": ["N -1.08"], "one_electron_levels_in_the_gap_eV": {"HSE06": ["0.20: up, filled, 48% on S, 29% on Pd, 23% on N", "2.03: down, empty, 44% on S, 39% on Pd, 17% on N"], "r²SCAN+rVV10 with spin–orbit coupling": ["0.25: filled", "1.22: empty"]}, "nearest_atoms": ["N 0.00 0.00 -0.12", "S -1.09 1.14 -0.50", "Pd 2.00 0.61 -0.20", "Pd -0.60 -2.01 -0.17", "S 1.53 2.71 0.62", "S 1.53 -2.66 0.47", "S 2.66 -1.53 -0.84", "S -2.80 -1.52 -0.72", "Pd -3.29 0.59 0.00", "Pd -0.58 3.33 0.01"]}, {"charge": -1, "method": "HSE06", "net_spin_μB": 0, "structure": "One N lies 0.48 Å inwards from a site of S, with 1 S at 1.66 Å and 2 Pd at 2.09 Å. The sheet bends by 0.2 Å across the cell.", "Bader_charges_e": ["N -1.11"], "one_electron_levels_in_the_gap_eV": {"HSE06": ["0.11: filled, 66% on S, 29% on Pd, 5% on N", "0.15: filled, 67% on S, 30% on Pd", "1.26: filled, 38% on S, 34% on N, 28% on Pd"], "r²SCAN+rVV10 with spin–orbit coupling": ["0.08 (×2): filled", "1.01 (×2): filled"]}, "charge_correction_eV": 0.72, "nearest_atoms": ["N 0.00 0.00 0.07", "S -1.01 1.08 -0.68", "Pd 1.99 0.57 -0.18", "Pd -0.56 -2.01 -0.16", "S 1.50 2.65 0.65", "S 1.56 -2.69 0.49", "S -2.72 -1.50 -0.74", "S 2.68 -1.55 -0.83", "Pd -3.23 0.61 -0.03", "Pd -0.59 3.29 -0.01"], "next_states_found": [{"higher_by_eV": {"HSE06": 0.34}, "net_spin_μB": 2, "structure": "One N lies 0.69 Å inwards and 0.10 Å sideways from a site of S, with 1 S at 1.62 Å and 2 Pd at 2.08 Å. The sheet bends by 0.2 Å across the cell."}]}], "lowest_neutral_shapes_of_the_search": [{"method": "r²SCAN+rVV10, roughly, in the small cell", "above_the_lowest_eV": 0.0, "net_spin_μB": 1, "structure": "One N lies 0.72 Å inwards and 0.06 Å sideways from a site of S, with 1 S at 1.63 Å and 2 Pd at 2.09 Å."}, {"method": "r²SCAN+rVV10, roughly, in the small cell", "above_the_lowest_eV": 1.33, "net_spin_μB": 1, "structure": "One S lies 0.97 Å sideways from a site of S, with 1 N at 1.59 Å and 2 Pd at 2.35 and 2.38 Å. From it, that site's other neighbours are 1 Pd at 3.28 Å. One N lies 0.54 Å inwards and 1.20 Å sideways from a site of S, with 1 S at 1.59 Å and 2 Pd at 2.11 and 2.13 Å. From it, that site's other neighbours are 1 Pd at 3.45 Å. Those two sites are 2.10 Å apart. The sheet bends by 0.3 Å across the cell."}], "run_times": ["r²SCAN+rVV10 single point in our DFT code (48 atoms): 17 s on 4 vCPUs (AMD EPYC).", "r²SCAN+rVV10 rough relaxations of the search, up to eight in turn, in our DFT code, 16 runs (48 atoms): 70 to 1,911 s each on 4 vCPUs (AMD EPYC, Intel Xeon).", "relaxations with a learned potential, and not DFT (48 atoms): 10 s on one shared H100.", "relaxations with the learned potential PET-MAD, and not DFT (48 atoms): 61 s on 16 vCPUs (Intel Xeon).", "r²SCAN+rVV10 single point in our DFT code, 5 runs (72 atoms): 37 to 91 s each on 16 vCPUs (AMD EPYC, Intel Xeon).", "r²SCAN+rVV10 relaxation in our DFT code, 8 runs (72 atoms): 50 to 216 s each on 16 vCPUs (AMD EPYC, Intel Xeon).", "HSE06 single point in our DFT code (72 atoms): 9 s on one H200.", "HSE06 relaxation in our DFT code, 4 runs (72 atoms): 84 to 641 s each on 16 vCPUs (AMD EPYC, Intel Xeon).", "HSE06 search for a lower electronic state in our DFT code, 3 runs (72 atoms): 24 to 34 s each on one H200.", "r²SCAN+rVV10 search for a lower electronic state in our DFT code, 3 runs (72 atoms): 121 to 282 s each on 16 vCPUs (AMD EPYC).", "screened hybrid single point in our DFT code (72 atoms): 21 s on one H200.", "screened hybrid single point with a search for a lower electronic state in our DFT code, 3 runs (72 atoms): 31 to 55 s each on one H200.", "rev-vdW-DF2 single point in our DFT code (72 atoms): 27 s on 16 vCPUs (Intel Xeon).", "rev-vdW-DF2 relaxation with a search for a lower electronic state in our DFT code, 3 runs (72 atoms): 44 to 195 s each on 16 vCPUs (AMD EPYC, Intel Xeon).", "r²SCAN+rVV10 spin–orbit single point in our DFT code (72 atoms): 13 s on one H200.", "r²SCAN+rVV10 spin–orbit single point with a search for a lower electronic state in our DFT code, 3 runs (72 atoms): 13 to 22 s each on one H200."]}